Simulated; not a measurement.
{"formula": "C8H4F4O", "space_group": "P2_1/c", "property": "electric field gradients and quadrupole couplings", "method": {"name": "r²SCAN+rVV10", "program": "dft", "known_error": "In our tests on 74 crystals, 83 quadrupole couplings of various elements lay typically 10% from the measured ones, and within 25% four times in five, though small ones can be far off."}, "notes": ["The gradients are for atoms at rest. Vzz is the tensor's principal value of largest size. A coupling is the size of eQVzz/h, for the isotope's tabulated quadrupole moment Q (Stone, IAEA, INDC(NDS)-0833, 2021). A site's number counts its element's sites in the structure's order.", "Our tests had no ²H. Where water or a CH₃, NH₃ or NH₄ group turns, a measured coupling is an average, and can be far smaller.", "The remaining notes are on the crystal's structure and ground state.", "In a crystal of molecules, the gap in r²SCAN+rVV10 was typically 35 to 45% narrower than by G₀W₀ in our tests."], "structure": {"cell": {"a": 10.132, "b": 9.408, "c": 7.533, "beta": 101.54}, "sites": [["C", "4e", 0.0896, 0.2079, 0.3697], ["C", "4e", 0.151, 0.1621, 0.9145], ["C", "4e", 0.162, 0.0859, 0.4283], ["C", "4e", 0.2824, 0.1557, 0.0184], ["C", "4e", 0.2836, 0.6194, 0.5012], ["C", "4e", 0.293, 0.0876, 0.527], ["C", "4e", 0.3516, 0.0223, 0.0766], ["C", "4e", 0.3522, 0.2181, 0.5737], ["H", "4e", -0.0123, 0.2004, 0.2926], ["H", "4e", 0.0948, 0.0665, 0.8697], ["H", "4e", 0.3458, -0.0103, 0.5684], ["H", "4e", 0.453, 0.2233, 0.6547], ["O", "4e", 0.4586, 0.0134, 0.1826], ["F", "4e", 0.1019, 0.5409, 0.8882], ["F", "4e", 0.1699, 0.6413, 0.5648], ["F", "4e", 0.2493, 0.6206, 0.3194], ["F", "4e", 0.3654, 0.7292, 0.5518]], "relaxed_in": "r²SCAN+rVV10", "starting_structure": "a measured one from the Crystallography Open Database"}, "values": {"sites": {"C1": {"Vzz_1e21_V_per_m2": 2.32, "asymmetry": 0.23}, "C2": {"Vzz_1e21_V_per_m2": 3.37, "asymmetry": 0.09}, "C3": {"Vzz_1e21_V_per_m2": -4.82, "asymmetry": 0.56}, "C4": {"Vzz_1e21_V_per_m2": 1.73, "asymmetry": 0.71}, "C5": {"Vzz_1e21_V_per_m2": -4.24, "asymmetry": 0.04}, "C6": {"Vzz_1e21_V_per_m2": 2.62, "asymmetry": 0.29}, "C7": {"Vzz_1e21_V_per_m2": 4.14, "asymmetry": 0.36}, "C8": {"Vzz_1e21_V_per_m2": 3.79, "asymmetry": 0.18}, "H1": {"Vzz_1e21_V_per_m2": 2.89, "asymmetry": 0.07, "isotope": "2H", "quadrupole_coupling_size_MHz": 0.2, "highest_NQR_line_MHz": 0.153}, "H2": {"Vzz_1e21_V_per_m2": 2.88, "asymmetry": 0.07, "isotope": "2H", "quadrupole_coupling_size_MHz": 0.199, "highest_NQR_line_MHz": 0.153}, "H3": {"Vzz_1e21_V_per_m2": 2.87, "asymmetry": 0.05, "isotope": "2H", "quadrupole_coupling_size_MHz": 0.199, "highest_NQR_line_MHz": 0.152}, "H4": {"Vzz_1e21_V_per_m2": 2.85, "asymmetry": 0.03, "isotope": "2H", "quadrupole_coupling_size_MHz": 0.197, "highest_NQR_line_MHz": 0.149}, "O": {"Vzz_1e21_V_per_m2": -18.2, "asymmetry": 0.31, "Vzz_axis": "at 90° to its shortest bond (to C)", "isotope": "17O", "quadrupole_coupling_size_MHz": 11.3, "highest_NQR_line_MHz": 3.31}, "F1": {"Vzz_1e21_V_per_m2": 27.0, "asymmetry": 0.22}, "F2": {"Vzz_1e21_V_per_m2": 27.0, "asymmetry": 0.03}, "F3": {"Vzz_1e21_V_per_m2": 27.1, "asymmetry": 0.04}, "F4": {"Vzz_1e21_V_per_m2": 27.3, "asymmetry": 0.04}}}, "ground_state": {"method": "r²SCAN+rVV10", "program": "dft", "energy_above_hull_meV_per_atom": 281, "magnetic_order": "none"}, "notes_on_the_results": {"notes": ["By Löwdin's projections, O's p orbital along the axis of Vzz holds 1.84 electrons, and the two across it 1.43 each on average. These counts move charge from anions to cations, so they compare only between sites with like neighbours, and to about 0.03 electron. In our tests such counts followed large changes of a gradient, but not always those of about 10%.", "The remaining notes are on the crystal's structure and ground state.", "Its volume ends 8% smaller than in the measured structure from which it began. The calculation leaves out thermal and zero-point expansion."]}, "run_times": {"this_property": ["r²SCAN+rVV10 single point with electric field gradients (68 atoms, 60 k-points): 35 s on 16 vCPUs (Intel Xeon).", "r²SCAN+rVV10 single point (68 atoms, 60 k-points): 53 s on 16 vCPUs (Intel Xeon).", "Together these used 23 vCPU-minutes."]}}